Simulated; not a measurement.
{"formula": "Rb3Er3PaS8", "space_group": "R-3m", "property": "magnetic ground state among collinear orders", "method": {"name": "r²SCAN+rVV10", "program": "our DFT code", "known_error": "On compounds of Ce, Yb and the actinides in our tests, it told rightly whether a magnet has a net moment or is an antiferromagnet in 29 of 41, and gave moments to 30 of 43 that have no magnetic order. Its competing phases and elements may have used any of our builds. Put on one zero, their energies agreed within 0.13 meV per atom in nine of ten, but about one magnetic run in fifty ended in another state."}, "notes": ["The moments are spins alone, and a site's is that within a sphere whose radius is about 0.4 of its atom's shortest bond.", "The values with spin–orbit coupling rest on a further run, with no atom moved and the spins started along c. All the others leave it out. That run, and the one without it on the same k-points, are VASP's in r²SCAN, since our DFT code can't add it with our PAW files that hold 4f electrons in the core. VASP's hold them there too.", "Few compounds of Pa have been made, so a missing competing phase is likelier than usual.", "Er is calculated as trivalent, with its 4f electrons held in the core, so their moment and levels are left out. Its PAW file is pslibrary's, regenerated with an added f projector that was set by agreement with VASP.", "A partly filled 5f shell has several states in r²SCAN, and a calculation can end in one that is up to 0.1 eV per atom above the lowest, with another gap and another ranking of the magnetic orders.", "The moments on protactinium are the spins alone, without the orbital moment, which opposes the spin and is usually as large or larger. The real moments on protactinium, and their order, may be quite different, or they may vanish.", "r²SCAN puts the filled 5f levels of protactinium too high and the empty ones too low, so the real gap may be much wider than r²SCAN's.", "The ground state's values with spin–orbit coupling are our DFT code's without it, plus the changes that VASP finds in r²SCAN, since our DFT code can't add it with our PAW files that hold 4f electrons in the core.", "The nearest spins form triangles, whose three spins can't all be opposed. So a non-collinear order, which this search leaves out, may be lower."], "caution": "Some of these results are doubtful; see the notes after them.", "structure": {"cell": {"a": 7.981, "c": 23.112}, "sites": [["Rb", "9d", 0.5, 0, 0.5], ["Er", "9e", 0.5, 0, 0], ["Pa", "3a", 0, 0, 0], ["S", "6c", 0, 0, 0.2701], ["S", "18h", 0.1675, 0.8325, 0.0634]], "relaxed_in": "r²SCAN+rVV10", "starting_structure": "a calculated one from the Alexandria database"}, "values": {"magnetic_order_without_4f_moments": "antiferromagnetic", "kind_of_order_is_decided_in_this_method": false, "net_moment_without_4f_moments_μB_per_formula_unit": 0.0, "site_moments_without_4f_moments_μB": {"Pa": [0.91, -0.91]}, "with_spin_orbit": {"sizes_of_spin_moments_without_4f_moments_μB": {"Pa": 0.87}}, "without_it_on_the_same_k_points": {"sizes_of_spin_moments_without_4f_moments_μB": {"Pa": 0.92}}, "list_of_orders": [{"order": "the ground state's order (spins opposed in 2/3 of the Pa–Pa pairs at 7.98 Å and 1/3 at 8.98 Å)", "energy_meV_per_magnetic_atom": -0.4}, {"order": "spins opposed in 2/3 of the Pa–Pa pairs at 7.98 Å and 2/3 at 8.98 Å", "energy_meV_per_magnetic_atom": -0.3}, {"order": "spins opposed in none of the Pa–Pa pairs at 7.98 Å and all at 8.98 Å", "energy_meV_per_magnetic_atom": 0.0}, {"order": "parallel spins", "energy_meV_per_magnetic_atom": 0}]}, "ground_state": {"method": "r²SCAN+rVV10", "program": "our DFT code", "energy_above_hull_meV_per_atom": 11}, "notes_on_the_results": {"notes": ["By their coarse meshes of k-points, the list's energies can be several meV off.", "The magnetic order is undecided, since the lowest states are too close to rank with confidence. One of them has a net moment of 1.0 μB per formula unit, and the values are for another. Spins are opposed in 2/3 of the Pa–Pa pairs at 7.98 Å and in 1/3 at 8.98 Å. The spins form alternating (101) layers, 6.6 Å apart. With its spins parallel, the net moment is 1.00 μB per formula unit, which counts the spin outside the spheres too. The spins lie 8.0 Å or more apart and hardly couple, so they would be paramagnetic at all but the lowest temperatures.", "This is the lowest state found from five collinear starts. The list's distances and energies, per Pa, are from rougher runs with fewer k-points, on the structure relaxed from parallel spins. With the full k-points, and relaxed only where that promised a gain, this state lies 0.3 meV per Pa below parallel spins. Relaxing this order promised next to no gain, so its structure is the one to which the parallel start relaxed. The gap depends on the order: in r²SCAN+rVV10 and on the same k-points, another state, with a net moment of 1.0 μB per formula unit, has a gap that is 0.06 eV narrower. The list leaves out the state without moments, which lies at +470.", "The ground state's band edges weren't searched for again with spin–orbit coupling, so its gap with that may be too wide."]}}